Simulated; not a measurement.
{"formula": "C28H20CoN8O12", "space_group": "C2", "property": "refractive index and optical absorption", "method": {"name": "r²SCAN+rVV10 by independent particles, moved to HSE06's gap, without excitons, local fields, phonons or spin–orbit coupling", "program": "dft", "known_error": "We have no test on magnets, and in our tests on 54 other crystals with direct gaps over 1.2 eV, it missed the refractive index measured below the gap by 3% on average."}, "notes": ["The onsets share the error of HSE06's gap. In our tests on 44 magnetic insulators of 3d metals, HSE06 missed the measured gap, mostly an edge of absorption, by 0.7 eV on average, and was usually too wide.", "The remaining notes are on the crystal's structure and ground state.", "Without a U, the gap in r²SCAN+rVV10 of a compound with moments on an open d shell can be several times too narrow.", "r²SCAN+rVV10 can choose the wrong magnetic order, or give one to a crystal that really has none."], "caution": "Some of these results are doubtful; see the notes after them.", "values": {"refractive_index_at_long_wavelengths": 1.73, "electronic_permittivity": 2.98, "refractive_index_at_589_nm": 1.77, "refractive_index_at_589_nm_by_polarisation": {"at 45° from a": 1.61, "along b": 1.81, "at 30° from c": 1.87}, "birefringence_at_long_wavelengths": 0.239, "birefringence_at_589_nm": 0.265, "abbe_number": null, "onset_of_direct_absorption_at_1_per_μm_eV": 2.67, "onset_above_band_gap_eV": 0.08, "onset_of_direct_absorption_at_10_per_μm_eV": 5.39, "direct_absorption_at_589_nm_per_μm": 0, "efficiency_of_an_ideal_solar_cell_0.5_μm_thick_by_direct_absorption_percent": 4.3}, "structure": {"cell": {"a": 21.456, "b": 6.297, "c": 10.77, "beta": 104.29}, "sites": [["Co", "2a", 0, -0.0039, 0], ["C", "4c", 0.0176, 0.4742, 0.4536], ["C", "4c", 0.0172, 0.8545, 0.4534], ["C", "4c", 0.0353, 0.6638, 0.4061], ["C", "4c", 0.0377, 0.3728, 0.1568], ["C", "4c", 0.0724, 0.6744, 0.3041], ["C", "4c", 0.0821, 0.812, 0.9138], ["C", "4c", 0.1228, 0.1754, 0.1966], ["C", "4c", 0.1363, 0.3463, 0.2769], ["C", "4c", 0.1257, 0.6956, 0.8493], ["C", "4c", 0.1385, 0.7858, 0.7404], ["C", "4c", 0.1521, 0.4997, 0.8933], ["C", "4c", 0.1775, 0.6786, 0.6767], ["C", "4c", 0.191, 0.3984, 0.8259], ["C", "4c", 0.2046, 0.4823, 0.7164], ["O", "4c", 0.055, 0.9787, 0.8616], ["O", "4c", 0.0705, 0.7393, 0.0149], ["O", "4c", 0.1676, 0.9557, 0.5331], ["O", "4c", 0.2047, 0.1151, 0.9659], ["O", "4c", 0.2204, 0.6771, 0.5], ["O", "4c", 0.241, 0.6156, 0.1791], ["N", "4c", 0.0609, 0.1939, 0.122], ["N", "4c", 0.0818, 0.4704, 0.2493], ["N", "4c", 0.1896, 0.7784, 0.5621], ["N", "4c", 0.2204, 0.1948, 0.8745], ["H", "4c", 0.0094, 0.4375, 0.8847], ["H", "4c", 0.0312, 0.3249, 0.4178], ["H", "4c", 0.0304, 1.0027, 0.4157], ["H", "4c", 0.0469, 0.7768, 0.2263], ["H", "4c", 0.1196, 0.7466, 0.3404], ["H", "4c", 0.1175, 0.9372, 0.706], ["H", "4c", 0.1527, 0.0419, 0.1866], ["H", "4c", 0.1433, 0.4286, 0.9789], ["H", "4c", 0.1783, 0.3925, 0.3492], ["H", "4c", 0.2344, 0.399, 0.6646]], "relaxed_in": "r²SCAN+rVV10", "starting_structure": "a measured one from the Crystallography Open Database"}, "ground_state": {"method": "r²SCAN+rVV10", "program": "dft", "energy_above_hull_meV_per_atom": 407, "magnetic_order": "ferromagnetic", "kind_of_order_is_decided_in_this_method": false}, "notes_on_the_results": {"notes": ["Every transition is moved up by 1.89 eV, which makes the least direct gap 2.63 eV, as in HSE06. The band gap in HSE06 is 2.58 eV, and without phonons nothing is absorbed between the two.", "The transition across r²SCAN+rVV10's least direct gap, at Γ, is forbidden or nearly so: its Kane energy 2|p|²/m is under 0.01 eV. The first transition at that point whose mean Kane energy is 1 eV or more lies 2.93 eV higher.", "Some polarisation reaches 1 per μm at 2.64 eV, but from 3.10 to 3.71 eV none does, and only at 4.42 eV do they all. The first polarisation lies at 16° from a and the last at 42° from c, 79° apart. In between, the strongest absorption falls back to 0.00 per μm, at 3.15 eV.", "Up to 10 eV, the mean ε₂, smoothed by 0.1 eV, has 7 peaks, of which the lowest in energy and the most prominent are 0.39 at 4.4 eV, 3.6 at 5.7 eV, 4.0 at 6.6 eV and 5.0 at 7.2 eV.", "The mean index rises by 0.0435 from 656 to 486 nm, for an Abbe number of 17.6, which doesn't count, since the crystal absorbs at or near those wavelengths.", "Sunlight (AM1.5G) offers 5.2 mA/cm² above the band gap of 2.58 eV, of which a film 500 nm thick on a mirror, with no reflection at its front, absorbs 2.1. With only the radiative loss of a perfect absorber with that gap, a film's efficiency would be 4.3%. That is as uncertain as the absorption near the edge.", "The shift exceeds the gap that it corrects, so the strength of the absorption near the edge is uncertain. Where that absorption is strong, the index is uncertain too, even at long wavelengths. In a magnet one shift for all transitions is crude, and those within an ion's own shell, which colour many such crystals, are missing. Local fields would lower the index and the absorption most for light polarised perpendicular to its chains.", "A weaker band lies below the main absorption, and the onset at 1 per μm may be either's.", "The remaining notes are on the crystal's structure and ground state.", "Its volume ends 8% smaller than in the measured structure from which it began. The calculation leaves out thermal and zero-point expansion.", "The magnetic order is undecided, since the lowest states are too close to rank with confidence."]}, "run_times": {"this_property": ["HSE06 single point with band energies (69 atoms, 12 k-points, bands at 4 k-points, spin-polarised): 1.9 min on 32 vCPUs (AMD EPYC).", "r²SCAN+rVV10 single point with independent-particle optics (69 atoms, 72 k-points, 306 bands, k·p interpolation between the k-points, spin-polarised): 4.8 min on 16 vCPUs (AMD EPYC).", "r²SCAN+rVV10 single point with independent-particle optics (69 atoms, 72 k-points, 1 k-point for the optics, 88 empty bands, spin-polarised): 4.0 min on 16 vCPUs (AMD EPYC).", "Together these used 3.4 vCPU-hours."]}}